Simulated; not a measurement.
{"formula": "HfRhIrGa", "space_group": "I-4m2", "property": "optical response and colour of a metal", "method": {"name": "r²SCAN", "program": "dft", "known_error": "In our tests on 21 metals, its reflectance near 633 nm missed the measured one by 4 percentage points in the median, but by 19 to 28 in copper, TiN and AuAl₂, and in an earlier test by 38 in VN."}, "notes": ["The spectrum is that of independent particles, without local fields or spin–orbit coupling. The free electrons' damping isn't calculated, but taken as 0.1 eV. The transitions between bands are smeared by 0.1 eV, and their lifetimes, which would smooth peaks and dips, are left out.", "A reflectance is a flat surface's at normal incidence, and the colour is that of its mirror reflection in daylight. They and ε are means over polarisations. The film is free-standing and has that mean ε, and the sunlight is AM1.5G. The sphere is far smaller than the wavelength, and a value for a range is a mean over photon energy.", "The lowest plasmon is taken as the first energy at which ε₁ rises through zero with an ε₂ under 2, or under 5 if that zero is sharp. The strongest peak of energy loss can lie far higher. Over 8 eV ε₁ often grazes zero, so the plasmon can be many eV wide, and another zero could have counted. Its energy hasn't been tested against measurement."], "caution": "Some of these results are doubtful; see the notes after them.", "values": {"unscreened_plasma_energy_of_free_electrons_eV": 5.26, "least_unscreened_plasma_energy_over_polarisations_eV": 2.07, "polarisation_of_plasmon_and_onset": "along c", "lowest_plasmon_eV": 15.56, "interband_onset_eV": null, "reflectance_percent": {"450 nm": 46, "550 nm": 47, "633 nm": 51, "650 nm": 53}, "permittivity_at_633_nm": {"ε1": 13, "ε2": 16}, "interband_ε2": {"0.5 eV": 9.8, "0.75 eV": 10, "1 eV": 11, "1.25 eV": 12, "1.5 eV": 12, "2 eV": 16, "3 eV": 18, "5 eV": 14}, "colour_CIELAB": {"L*": 74, "a*": 2, "b*": 1, "C*": 2}, "sunlight_absorbed_by_an_opaque_piece_percent": 44, "daylight_through_a_10_nm_film_percent": 22, "width_of_hyperbolic_range_eV": 1.36, "absorption_of_a_small_sphere_in_water_um2_per_um3": {"400 to 700 nm": 13, "700 to 1350 nm": 3.0}, "mean_interband_ε2_from_800_to_2500_nm": 11}, "structure": {"cell": {"a": 4.203, "c": 6.99}, "sites": [["Hf", "2a", 0, 0, 0], ["Rh", "2c", 0, 0.5, 0.25], ["Ir", "2d", 0, 0.5, 0.75], ["Ga", "2b", 0, 0, 0.5]], "relaxed_in": "r²SCAN", "starting_structure": "a calculated one from the Open Quantum Materials Database"}, "ground_state": {"method": "r²SCAN", "program": "dft", "energy_above_hull_meV_per_atom": 0, "magnetic_order": "none"}, "notes_on_the_results": {"notes": ["The free electrons' plasma energy is 5.26 eV (2.1 across c and 8.6 along c). The plasmon is given for light polarised along c, where the crystal conducts best. That polarisation's ε₁ first rises through zero at 2.17 eV, but with an ε₂ of 7.1 that is too damped to count as a plasmon. The lowest zero that is sharp, or has little loss, is the plasmon at 15.56 eV.", "Up to 8 eV, the mean ε₂ of the transitions between bands has local peaks of 21 at 2.4 eV and 16 at 4.8 eV. For light polarised along c, the ε₂ of the transitions between bands is already over 1 at 0.3 eV, the lowest energy that is looked at, so no onset is given. A clear window, in which it stays under 1 just above the plasmon, is looked for only where the plasmon lies under 5 eV.", "At 633 nm, by axis, ε is 21 + 21i across c and −3.5 + 5.9i along c.", "Between 0.5 and 5 eV, a small sphere of it in water absorbs with its most prominent peak at 1.95 eV, where its cross-section for each volume is 15 μm² per μm³ and ε is −3.7 + 5.9i for the polarisation that absorbs most. By 5 eV that cross-section has risen further, to 35. The sphere's plasmon needs ε₁ near −3.5 and a small ε₂.", "From 0.51 eV to 1.87 eV the crystal is hyperbolic: ε₁ is negative for one polarisation and positive for another, and in both larger in size than ε₂. The loss matters least at 0.69 eV, where ε is 22 + 15i across c and −141 + 24i along c. Its lower end is set by the positive ε₁, and just beyond it ε is 15 + 15i across c. Its upper end is set by the negative ε₁, and just beyond it ε is −5.5 + 5.5i along c.", "Its free electrons move almost only along one direction. Such a metal often opens a gap by a Peierls distortion, which needs a larger cell or less symmetry than the relaxation allows."]}, "run_times": {"this_property": ["r²SCAN single point with independent-particle optics (4 atoms, 10×10×10 k-mesh, 35 empty bands, k·p interpolation between the k-points): 7.0 min on 4 vCPUs (AMD EPYC)."]}}